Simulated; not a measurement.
{"formula": "VO(SO4)·6H2O", "space_group": "P-1", "property": "electric field gradients and quadrupole couplings", "method": {"name": "r²SCAN+U+rVV10 (U = 1 eV on V)", "program": "dft", "known_error": "In our tests on 74 crystals, none a known magnet or with a U, 83 quadrupole couplings lay typically 10% from the measured ones, but small ones can be far off, and in four salts with nearly degenerate d orbitals Fe's Mössbauer splittings were mostly 1.6 to 3 times too large."}, "notes": ["The gradients are for atoms at rest. Vzz is the tensor's principal value of largest size. A coupling is the size of eQVzz/h, for the isotope's tabulated quadrupole moment Q (Stone, IAEA, INDC(NDS)-0833, 2021). A site's number counts its element's sites in the structure's order.", "The gradients are those of the magnetic state, whose order, uneven filling of the orbitals or slight distortion can give a site a gradient or an asymmetry that the structure's symmetry forbids. Where it makes a site's atoms differ, the largest is given. An NQR line leaves out the hyperfine field of that order, which would split it.", "Our tests had no ²H. Where water or a CH₃, NH₃ or NH₄ group turns, a measured coupling is an average, and can be far smaller.", "The remaining notes are on the crystal's structure and ground state.", "r²SCAN+U+rVV10 can choose the wrong magnetic order, or give one to a crystal that really has none.", "A U can give moments to a compound with one d electron that really has none, as it does the metal SrVO₃, and VO₂, whose ions really pair."], "caution": "Some of these results are doubtful; see the notes after them.", "structure": {"cell": {"a": 6.136, "b": 7.345, "c": 9.879, "alpha": 93.13, "beta": 102.72, "gamma": 94.18}, "sites": [["V", "2i", 0.0795, 0.2705, 0.2919], ["H", "2i", -0.0098, 0.9535, 0.1476], ["H", "2i", 0.121, 0.4269, 0.6809], ["H", "2i", 0.1413, 0.6311, 0.3854], ["H", "2i", 0.1773, 0.3132, 0.0341], ["H", "2i", 0.1932, 0.5144, 0.0979], ["H", "2i", 0.2601, -0.0027, 0.1868], ["H", "2i", 0.2155, 0.9117, 0.4772], ["H", "2i", 0.2903, 0.7418, 0.9064], ["H", "2i", 0.336, 0.8682, 0.7859], ["H", "2i", 0.3961, 0.8771, 0.3888], ["H", "2i", 0.4913, 0.4379, 0.3169], ["H", "2i", 0.5171, 0.2775, 0.4254], ["S", "2i", 0.4339, 0.2292, 0.8251], ["O", "2i", 0.0302, 0.5277, 0.3443], ["O", "2i", 0.0624, 0.1613, 0.4252], ["O", "2i", 0.1148, 0.0506, 0.1666], ["O", "2i", 0.1308, 0.3896, 0.1052], ["O", "2i", 0.2492, 0.7573, 0.8049], ["O", "2i", 0.2499, 0.1881, 0.8955], ["O", "2i", 0.312, 0.8219, 0.4523], ["O", "2i", 0.3557, 0.7075, 0.073], ["O", "2i", 0.3768, 0.3679, 0.7234], ["O", "2i", 0.4124, 0.3389, 0.3552], ["O", "2i", 0.4733, 0.0566, 0.748]], "relaxed_in": "r²SCAN+U+rVV10 (U = 1 eV on V)", "starting_structure": "a measured one from the Crystallography Open Database"}, "values": {"sites": {"V": {"Vzz_1e21_V_per_m2": -1.3, "asymmetry": 0.47, "Vzz_axis": "at 50° to its shortest bond (to O)", "isotope": "51V", "quadrupole_coupling_size_MHz": 1.64, "highest_NQR_line_MHz": 0.343}, "H1": {"Vzz_1e21_V_per_m2": 3.19, "asymmetry": 0.13, "isotope": "2H", "quadrupole_coupling_size_MHz": 0.221, "highest_NQR_line_MHz": 0.173}, "H2": {"Vzz_1e21_V_per_m2": 2.92, "asymmetry": 0.16, "isotope": "2H", "quadrupole_coupling_size_MHz": 0.202, "highest_NQR_line_MHz": 0.159}, "H3": {"Vzz_1e21_V_per_m2": 3.07, "asymmetry": 0.15, "isotope": "2H", "quadrupole_coupling_size_MHz": 0.212, "highest_NQR_line_MHz": 0.167}, "H4": {"Vzz_1e21_V_per_m2": 3.47, "asymmetry": 0.13, "isotope": "2H", "quadrupole_coupling_size_MHz": 0.24, "highest_NQR_line_MHz": 0.188}, "H5": {"Vzz_1e21_V_per_m2": 3.4, "asymmetry": 0.13, "isotope": "2H", "quadrupole_coupling_size_MHz": 0.235, "highest_NQR_line_MHz": 0.184}, "H6": {"Vzz_1e21_V_per_m2": 3.21, "asymmetry": 0.12, "isotope": "2H", "quadrupole_coupling_size_MHz": 0.222, "highest_NQR_line_MHz": 0.173}, "H7": {"Vzz_1e21_V_per_m2": 3.79, "asymmetry": 0.09, "isotope": "2H", "quadrupole_coupling_size_MHz": 0.262, "highest_NQR_line_MHz": 0.202}, "H8": {"Vzz_1e21_V_per_m2": 2.95, "asymmetry": 0.14, "isotope": "2H", "quadrupole_coupling_size_MHz": 0.204, "highest_NQR_line_MHz": 0.16}, "H9": {"Vzz_1e21_V_per_m2": 3.03, "asymmetry": 0.12, "isotope": "2H", "quadrupole_coupling_size_MHz": 0.209, "highest_NQR_line_MHz": 0.163}, "H10": {"Vzz_1e21_V_per_m2": 3.37, "asymmetry": 0.12, "isotope": "2H", "quadrupole_coupling_size_MHz": 0.233, "highest_NQR_line_MHz": 0.182}, "H11": {"Vzz_1e21_V_per_m2": 3.28, "asymmetry": 0.17, "isotope": "2H", "quadrupole_coupling_size_MHz": 0.227, "highest_NQR_line_MHz": 0.18}, "H12": {"Vzz_1e21_V_per_m2": 3.0, "asymmetry": 0.16, "isotope": "2H", "quadrupole_coupling_size_MHz": 0.207, "highest_NQR_line_MHz": 0.164}, "S": {"Vzz_1e21_V_per_m2": 0.9, "asymmetry": 0.19, "isotope": "33S", "quadrupole_coupling_size_MHz": 1.51, "highest_NQR_line_MHz": 0.758}, "O1": {"Vzz_1e21_V_per_m2": -13.9, "asymmetry": 0.5, "isotope": "17O", "quadrupole_coupling_size_MHz": 8.62, "highest_NQR_line_MHz": 2.48}, "O2": {"Vzz_1e21_V_per_m2": -3.69, "asymmetry": 0.52, "isotope": "17O", "quadrupole_coupling_size_MHz": 2.28, "highest_NQR_line_MHz": 0.654}, "O3": {"Vzz_1e21_V_per_m2": -13.2, "asymmetry": 0.63, "isotope": "17O", "quadrupole_coupling_size_MHz": 8.2, "highest_NQR_line_MHz": 2.3}, "O4": {"Vzz_1e21_V_per_m2": -13.5, "asymmetry": 0.67, "isotope": "17O", "quadrupole_coupling_size_MHz": 8.37, "highest_NQR_line_MHz": 2.34}, "O5": {"Vzz_1e21_V_per_m2": -12.9, "asymmetry": 0.58, "isotope": "17O", "quadrupole_coupling_size_MHz": 7.96, "highest_NQR_line_MHz": 2.26}, "O6": {"Vzz_1e21_V_per_m2": 13.6, "asymmetry": 0.12, "isotope": "17O", "quadrupole_coupling_size_MHz": 8.39, "highest_NQR_line_MHz": 2.51}, "O7": {"Vzz_1e21_V_per_m2": -12.9, "asymmetry": 0.83, "isotope": "17O", "quadrupole_coupling_size_MHz": 7.97, "highest_NQR_line_MHz": 2.17}, "O8": {"Vzz_1e21_V_per_m2": 13.5, "asymmetry": 0.17, "isotope": "17O", "quadrupole_coupling_size_MHz": 8.34, "highest_NQR_line_MHz": 2.49}, "O9": {"Vzz_1e21_V_per_m2": 13.6, "asymmetry": 0.18, "isotope": "17O", "quadrupole_coupling_size_MHz": 8.44, "highest_NQR_line_MHz": 2.51}, "O10": {"Vzz_1e21_V_per_m2": -14.6, "asymmetry": 0.51, "isotope": "17O", "quadrupole_coupling_size_MHz": 9.04, "highest_NQR_line_MHz": 2.59}, "O11": {"Vzz_1e21_V_per_m2": 13.3, "asymmetry": 0.15, "isotope": "17O", "quadrupole_coupling_size_MHz": 8.24, "highest_NQR_line_MHz": 2.46}}}, "ground_state": {"method": "r²SCAN+U+rVV10", "program": "dft", "energy_above_hull_meV_per_atom": 1, "magnetic_order": "ferromagnetic", "kind_of_order_is_decided_in_this_method": false}, "notes_on_the_results": {"notes": ["By Löwdin's projections, V's d orbitals hold 3.20 electrons, and dxy + dx²−y² − (dxz + dyz)/2 − dz² is 0.00, with z along the axis of Vzz. These counts move charge from anions to cations, so they compare only between sites with like neighbours, and to about 0.03 electron. A positive imbalance makes Vzz more positive, but uneven p orbitals, which aren't counted, often outweigh it.", "Where the asymmetry is near 1, Vzz's sign and axis say little.", "The remaining notes are on the crystal's structure and ground state.", "Its volume ends 5% smaller than in the measured structure from which it began. The calculation leaves out thermal and zero-point expansion.", "The magnetic order is undecided, since the lowest states are too close to rank with confidence.", "The gap depends on the order: in r²SCAN+U+rVV10 and on the same k-points, another state, with opposed spins and no net moment, has a gap that is 0.06 eV wider.", "The electrons with a U may settle in several states, and this is the lowest that a search found in this cell."]}, "run_times": {"this_property": ["r²SCAN+U+rVV10 single point with electric field gradients (50 atoms, 96 k-points, spin-polarised): 73 s on 16 vCPUs (AMD EPYC).", "r²SCAN+U+rVV10 single point (50 atoms, 96 k-points, spin-polarised): 94 s on 16 vCPUs (AMD EPYC).", "Together these used 45 vCPU-minutes."]}}